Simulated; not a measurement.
{"material": "Fm-3m Cu(100) on Fd-3m SrPd₂(100)", "family": "joints between two conductors", "design": {"substrate": "SrPd2", "film": "Cu", "fit": 1}, "method": "One abrupt interface between two stoichiometric slabs in vacuum, at 0 K, with the film strained to the substrate. Indices are on the axes of each space group's standard setting. Each crystal was relaxed beforehand in r²SCAN+rVV10 in VASP. The learned potential PET-MAD ranked its faces and endings, and with D3 chose the arrangement, and but for magnetic metals and some other magnets set the film's thinning and inner displacements and each slab's far face, which DFT holds as they are. r²SCAN+rVV10 in our DFT code (PAW, 480 eV, dipole correction) relaxed up to 6 Å on each side of the interface, and the same atoms of each slab alone, for up to three pairs of endings. The values are those of the pair with the highest work of separation less the cost of its two cuts, which is the potential's less what the bare slabs gain in DFT.", "check_against_measurements": {"summary": "The works were compared with published values for 30 pairs. The 6 pairs of solid elements, whose values rest on estimated surface energies, were 0.27 J/m² off (root mean square), but the 24 of a metal on a carbide, nitride or boride, mostly measured as liquid drops and then raised by 28% (the median by which the solid metals' calculated surface energies exceed their liquids' measured surface tensions), were 1.3 J/m² too high on average, and their differences hardly beat predicting none (1.15 against 1.26 J/m²). The work functions of 41 faces, nearly all of elements, were 0.31 eV off, and 0.11 eV too low on average. Works between other compounds, and the distance, are unchecked. About a fifth of the library was added after this comparison: most of its magnets, ordered alloys and semimetals, every crystal of over 24 atoms, and those with Pr, Nd or a noble gas.", "properties": {"work of separation": {"bar": "missed, with an error in a change of 1.18 J/m², against a bar of 0.45 and 1.44 for predicting no change", "least_change_taken_as_resolved": "1.45 J/m²"}, "contact potential": {"bar": "missed, with an error in a change of 0.41 eV, against a bar of 0.30 and 0.82 for predicting no change", "least_change_taken_as_resolved": "0.45 eV"}}}, "warnings": ["Nothing tests how far the two crystals would react in time, or whether this interface could be grown. Other faces, endings or oxygen contents can give very different values."], "substrate": {"formula": "SrPd2", "space_group": "Fd-3m", "lattice_lengths_A": [7.834, 7.834, 7.834], "face": "(100)", "cells_in_the_ending": 1, "outer_planes_before_relaxing": "Pd₂, Sr at 1.0 Å, Pd₂ at 2.0 Å, Sr at 2.9 Å", "on_the_relaxed_bare_face": "each element's outermost atom lies at a depth of 0.0 Å for Pd and 0.3 Å for Sr", "bare_work_function_eV": 3.85}, "film": {"formula": "Cu", "space_group": "Fm-3m", "lattice_lengths_A": [3.569, 3.569, 3.569], "face": "(100)", "cells_in_the_ending": 1, "outer_planes_before_relaxing": "Cu, Cu at 1.8 Å", "note": "The lattice lengths are the unstrained crystal's, and the bare levels the strained film's.", "bare_work_function_eV": 4.58}, "fit": "5 cells of Cu(100) on 1 of SrPd₂(100), with [031] along [011], in 30.7 Å² and 53 atoms; the film is strained by −1.8% and −1.8% in the plane and +2.3% along its normal", "values": {"work_of_separation_J_per_m2": 2.63, "shortest_distance_across_A": 2.49, "contact_potential_eV": 0.73}, "standard_errors": {}, "definitions": {"work_of_separation_J_per_m2": "The energy to part the interface into two relaxed slabs, with the film still strained.", "shortest_distance_across_A": "The shortest distance between an atom of the substrate and one of the film.", "contact_potential_eV": "The film's work function less the substrate's, on the bare faces that join."}, "search": ["the learned potential PET-MAD, with D3's dispersion, relaxed 30 placings of 3 pairs of endings, and has a work of separation of 2.84 J/m² for this one", "SrPd₂ ends, before relaxing and in one cell of its face, in Pd₂, Sr at 1.0 Å, Pd₂ at 2.0 Å, Sr at 2.9 Å"], "other_endings": ["in the same DFT with SrPd₂ ending in Pd, Sr at 1.0 Å, Pd₂ at 2.0 Å, Sr at 2.9 Å (the cut goes through a plane of Pd₂, and leaves it partly filled, with Pd), which ranks 0.63 J/m² behind: contact potential +1.45 eV and work of separation 2.11 J/m², with a bare work function of 3.13 eV for SrPd₂ and Cu–Pd nearest across (its joined cell's furthest atom, of Pd, moved 0.22 Å)", "in the same DFT with SrPd₂ ending in Sr, Pd₂ at 1.0 Å, Sr at 2.0 Å, Pd₂ at 2.9 Å, which ranks 0.79 J/m² behind: contact potential +2.09 eV and work of separation 1.83 J/m², with a bare work function of 2.49 eV for SrPd₂ and Cu–Pd nearest across (its joined cell's furthest atom, of Sr, moved 0.47 Å)"], "bonding": "shortest distance across 2.49 Å (Cu–Pd, the film's atom first); contacts within 1.17 times their covalent radii and 0.7 Å of both atoms' shortest: Cu–Pd 26.1 per nm² at 2.49–2.89 Å, Cu–Sr 13.0 per nm² at 3.17–3.20 Å", "structure": {"cell_A": [[5.539, 0.0, 0.0], [0.0, 5.539, 0.0], [0.0, 0.0, 38.4]], "symbols": "Sr Pd Pd Sr Pd Pd Sr Pd Pd Sr Pd Pd Sr Pd Pd Sr Pd Pd Cu Cu Cu Cu Cu Cu Cu Cu Cu Cu Cu Cu Cu Cu Cu Cu Cu Cu Cu Cu Cu Cu Cu Cu Cu Cu Cu Cu Cu Cu Cu Cu Cu Cu Cu", "substrate_atoms": 18, "positions_from_the_learned_potential_A": [[5.54, 0.0, 7.48], [1.42, 2.77, 8.58], [4.11, 2.77, 8.58], [2.77, 0.0, 9.62], [0.0, 4.17, 10.46], [0.0, 1.38, 10.46], [2.77, 2.77, 11.51], [4.16, 0.0, 12.45], [1.38, 0.0, 12.45], [0.0, 2.77, 13.47], [2.79, 1.38, 14.39], [2.76, 4.16, 14.4], [5.53, 5.54, 15.39], [1.39, 2.71, 16.31], [4.15, 2.82, 16.31], [2.76, 0.01, 17.47], [0.18, 4.14, 18.21], [5.37, 1.36, 18.2], [1.11, 0.51, 30.92], [0.55, 4.39, 29.16], [1.11, 0.51, 27.34], [0.55, 4.39, 25.54], [1.11, 0.51, 23.75], [0.56, 4.39, 21.96], [1.13, 0.46, 20.13], [2.21, 3.83, 30.92], [1.66, 2.17, 29.16], [2.22, 3.83, 27.34], [1.66, 2.17, 25.54], [2.21, 3.83, 23.75], [1.68, 2.16, 21.93], [2.19, 3.8, 20.07], [4.43, 4.94, 30.92], [3.88, 3.28, 29.16], [4.43, 4.94, 27.34], [3.88, 3.28, 25.54], [4.42, 4.94, 23.75], [3.85, 3.3, 21.93], [4.39, 4.99, 20.14], [5.54, 2.72, 30.92], [4.98, 1.06, 29.16], [5.54, 2.73, 27.34], [4.99, 1.06, 25.54], [5.54, 2.73, 23.74], [4.98, 1.06, 21.96], [5.54, 2.74, 20.26], [3.32, 1.62, 30.92], [2.77, 5.49, 29.16], [3.32, 1.62, 27.34], [2.77, 5.49, 25.54], [3.32, 1.62, 23.74], [2.76, 5.5, 21.92], [3.35, 1.65, 20.1]], "relaxed_positions_A": [[5.54, 0.0, 7.48], [1.42, 2.77, 8.58], [4.11, 2.77, 8.58], [2.77, 0.0, 9.62], [0.0, 4.17, 10.46], [0.0, 1.38, 10.46], [2.77, 2.77, 11.51], [4.16, 0.0, 12.45], [1.38, 0.0, 12.45], [0.0, 2.77, 13.46], [2.79, 1.38, 14.39], [2.75, 4.16, 14.39], [5.54, 5.53, 15.38], [1.4, 2.71, 16.31], [4.14, 2.82, 16.32], [2.77, -0.0, 17.5], [0.18, 4.14, 18.24], [5.36, 1.37, 18.23], [1.1, 0.52, 31.01], [0.55, 4.4, 29.25], [1.1, 0.52, 27.44], [0.55, 4.4, 25.64], [1.11, 0.52, 23.81], [0.55, 4.4, 22.01], [1.13, 0.48, 20.17], [2.21, 3.85, 31.01], [1.66, 2.18, 29.25], [2.21, 3.85, 27.44], [1.66, 2.19, 25.64], [2.21, 3.85, 23.82], [1.68, 2.17, 21.98], [2.18, 3.82, 20.13], [4.42, 4.95, 31.01], [3.87, 3.29, 29.25], [4.43, 4.96, 27.44], [3.87, 3.29, 25.64], [4.42, 4.96, 23.81], [3.85, 3.31, 21.98], [4.39, 5.0, 20.17], [5.53, 2.74, 31.01], [4.98, 1.08, 29.25], [5.53, 2.74, 27.44], [4.98, 1.08, 25.64], [5.53, 2.74, 23.81], [4.98, 1.08, 22.01], [5.53, 2.74, 20.3], [3.32, 1.63, 31.01], [2.76, 5.51, 29.25], [3.32, 1.63, 27.44], [2.76, 5.51, 25.64], [3.32, 1.63, 23.82], [2.76, 5.51, 21.97], [3.35, 1.66, 20.14]], "largest_force_eV_per_A": 0.018}, "run_times": ["structure search with the learned potential PET-MAD and D3 (53 atoms): 99 s on 16 vCPUs (AMD EPYC).", "r²SCAN+rVV10 relaxation of a slab in our DFT code, 7 runs (18 to 53 atoms): 21 to 209 s each on 16 vCPUs (AMD EPYC, Intel Xeon).", "r²SCAN+rVV10 single point of a slab in our DFT code, 7 runs (18 to 53 atoms): 12 to 136 s each on 16 vCPUs (AMD EPYC, Intel Xeon)."]}